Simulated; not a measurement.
{"subject": "Segregation of Ta in place of Al to the Σ3 (111)[1-10] symmetric tilt boundary of RuAl (CsCl type)", "series": ["Guests in place of Al at the Σ3 (111)[1-10] symmetric tilt boundary of RuAl (CsCl type), in which the guest changes", "Ta in place of Al at the grain boundaries of RuAl (CsCl type), in which the boundary changes"], "method": "Plane-wave PAW r²SCAN, at a cutoff of 450 eV, with no spin–orbit coupling, zero-point energy or entropy. The periodic cell has 112 sites and one guest for every 0.62 nm² of the boundary, 8.4 Å from its images. Its size is fixed, and its second boundary, whose atoms are held, is 12.5 Å away. The learned potential PET-MAD proposed forms at the boundary from 20 starts. r²SCAN relaxed 2 of those forms, mostly the likeliest to be lowest. The perfect crystal, in a cell of 128 sites, was searched likewise. Throughout, the perfect crystal included, the guest replaces one Al atom. It may prefer another sort of site, which isn't compared here. A guest beside a vacancy wasn't tried, and a large one may lie lower there. Relaxations ran to 0.015 eV/Å, looser than the program's default, on 6 k-points with a Gaussian smearing of 0.25 eV. Each energy is a single point on 39 k-points, at a smearing of 0.15 eV, with a search for lower electronic states, extrapolated to no smearing. In those the program solves a few k-points and interpolates to the rest, which isn't its default, and the search's trials take a coarser mesh. The other cells' meshes are about as dense. The other methods are such single points on r²SCAN's lowest structures, scaled to their own volume of RuAl: PBEsol (360 eV, lengths × 0.9975) and RPBE (360 eV, lengths × 1.0131). Neighbours are an element's atoms up to 1.25 times as far as its nearest. A segregation energy is a form's energy less that of the guest's lowest form in the perfect crystal, so a negative one means that the boundary binds it. Whether the guest would dissolve or precipitate isn't tested.", "known_errors": "In our tests on 6 cases in conducting compounds, twice the area moved the lowest segregation energy by 0.03 eV on average (3% of the mean size, and at most 0.05 eV), and the change in the work of separation by 0.02 eV on average (2% of the mean size, and at most 0.03 eV). Harder searches on other potentials found a form over 0.05 eV lower, in the bulk or at the boundary, in 1 of 20 random cases, and on the faces in 1 of 20. The wider cells were of NiAl, RuAl and TiN, the searches were in those, ZrN and TaN, and neither had a silicide or an antisite.", "lab_check": "Too few measurements could be compared to pass or fail our segregation energies in conducting compounds. Against the only one, a loosely measured free energy in NiAl, r²SCAN bound the guest too strongly, by 438% of the measured size.", "clean_boundary": {"method": "r²SCAN", "crystal": "CsCl type", "sigma": 3, "disorientation_deg": 60.0, "energy_J_m2": 1.557, "excess_volume_A": 0.43, "work_of_separation_J_m2": 4.41, "roomiest_hole_radius_A": 2.08, "roomiest_hole_radius_in_the_bulk_A": 1.67, "repeat_in_coincidence_cells": 1, "found_by": "A search of 1,140 trials on interatomic potentials, ranked by the learned PET-MAD, varied the grains' slide, the boundary's number of atoms and its repeat, at the crystal's composition. r²SCAN relaxed the lowest candidates, and this is the lowest of those that ended soundly, or the simplest that ties with it."}, "in_the_perfect_crystal": [{"form": "in place of Al", "r²SCAN": {"site_without_the_guest": {"neighbours": "8 Ru at a mean 2.58 Å and 6 Al at a mean 2.98 Å", "Voronoi_volume_A3": 13.3}, "guest_to_neighbours_A": {"Ru": [2.62, 2.62, 2.62, 2.62, 2.62, 2.62, 2.62, 2.62], "Al": [2.99, 2.99, 3.0, 3.0, 3.0, 3.0]}, "guest_Voronoi_volume_A3": 13.8, "largest_move_of_the_host_A": 0.04, "guest_Bader_charge_e": 1.43, "guest_Hirshfeld_moment_muB": 0.0}, "PBEsol": {"guest_Hirshfeld_moment_muB": 0.0}, "RPBE": {"guest_Hirshfeld_moment_muB": 0.0}}], "at_the_boundary": [{"form": "in place of Al, 2.0 Å from the plane (the tightest site)", "such_places_per_nm2": 12.98, "r²SCAN": {"site_without_the_guest": {"neighbours": "7 Ru at a mean 2.54 Å and 6 Al at a mean 3.08 Å", "Voronoi_volume_A3": 14.4}, "guest_to_neighbours_A": {"Ru": [2.56, 2.59, 2.59, 2.59, 2.61, 2.61, 2.61], "Al": [3.02, 3.02, 3.02, 3.1, 3.1, 3.1]}, "guest_Voronoi_volume_A3": 14.9, "largest_move_of_the_host_A": 0.11, "guest_Bader_charge_e": 1.37, "guest_Hirshfeld_moment_muB": 0.0, "segregation_energy_eV": 0.62}, "PBEsol": {"guest_Hirshfeld_moment_muB": 0.0}, "RPBE": {"guest_Hirshfeld_moment_muB": 0.0}}, {"form": "in place of Al, on the plane (the roomiest site)", "such_places_per_nm2": 6.49, "r²SCAN": {"site_without_the_guest": {"neighbours": "8 Ru at a mean 2.68 Å and 6 Al at a mean 3.12 Å", "Voronoi_volume_A3": 15.8}, "guest_to_neighbours_A": {"Ru": [2.7, 2.7, 2.7, 2.7, 2.7, 2.7, 2.78, 2.78], "Al": [3.1, 3.11, 3.11, 3.11, 3.11, 3.11]}, "guest_Voronoi_volume_A3": 16.3, "largest_move_of_the_host_A": 0.18, "guest_Bader_charge_e": 1.37, "guest_Hirshfeld_moment_muB": 0.0, "segregation_energy_eV": 0.72}}], "lowest_form": {"segregation_energy_eV": {"r²SCAN": 0.62, "PBEsol": 0.56, "RPBE": 0.55}, "agreement": "The methods agree on the sign. In r²SCAN, PBEsol and RPBE the guest prefers the bulk. They span 0.07 eV, or 11% of the largest."}, "cohesion": {"method": "The cell is parted at a weak cut, though not the weakest, by 13 Å of vacuum, with a dipole correction, and relaxed. The change in the work of separation is the guest's energy on the faces less that in its lowest form at the boundary (Rice and Wang's measure), so a positive one strengthens it and a negative one embrittles it. This is ideal brittle parting, with no plasticity, and it matters only as far as the guest gathers there. r²SCAN relaxed 3 of the potential's forms on the faces.", "lab_check": "Too few measurements could be compared to pass or fail our changes to cohesion in conducting compounds. r²SCAN had the right sign for 0 of 2 guests that mechanical tests find to strengthen NiAl's boundaries, or for 2 of 2 with the guest left where the cut finds it. No other compound was checked.", "doubts": ["Some of these results are doubtful; see the notes after them."], "with_the_guest_in_its_lowest_form_on_or_just_under_either_face": {"form": "in place of Al, 2.4 Å beneath the outermost plane of a face that ends in Ru", "r²SCAN": {"site_without_the_guest": {"neighbours": "8 Ru at a mean 2.58 Å and 6 Al at a mean 2.96 Å", "Voronoi_volume_A3": 13.2}, "guest_to_neighbours_A": {"Ru": [2.53, 2.61, 2.61, 2.61, 2.63, 2.66, 2.68, 2.68], "Al": [2.91, 2.92, 2.92, 3.01, 3.01, 3.01]}, "guest_Voronoi_volume_A3": 13.7, "largest_move_of_the_host_A": 0.16, "guest_Bader_charge_e": 1.43, "guest_Hirshfeld_moment_muB": 0.09, "change_in_work_function_eV": 0.02, "segregation_energy_eV": 0.09}, "PBEsol": {"guest_Hirshfeld_moment_muB": 0.02}, "RPBE": {"guest_Hirshfeld_moment_muB": 0.04}, "change_in_work_of_separation_eV_per_guest": {"r²SCAN": -0.54, "PBEsol": -0.69, "RPBE": -0.62}, "at_this_coverage": {"r²SCAN": {"J_m2": -0.14, "percent_of_the_clean_work": -3.2}}, "agreement": "The methods agree on the sign. In r²SCAN, PBEsol and RPBE it lowers the work of this parting, which may not be the easiest. They span 0.15 eV, or 22% of the largest."}, "with_the_guest_left_where_that_cut_finds_it": "That cut misses the guest, which stays 1.5 Å under a face.", "notes_on_the_results": {"doubts": ["In r²SCAN, PBEsol and RPBE, on the faces, the cell without the guest is magnetic, and the guest can change its moments.", "So its faces are metastable, and the value of a guest that disturbs them is unsure by up to about 0.8 eV."]}}, "structure": {"about": "The lowest form at the boundary, relaxed in r²SCAN, in Å, from the guest outwards. The boundary is normal to z.", "cell": [[8.437, 0.0, 0.0], [4.219, 7.307, 0.0], [0.0, 0.0, 24.968]], "atoms": "Ta 0.00 0.00 0.00; Ru 0.00 0.00 -2.56; Ru 2.14 1.24 -0.76; Ru -2.14 1.24 -0.76; Ru 0.00 -2.47 -0.76; Ru 0.00 2.47 0.84; Ru -2.14 -1.24 0.84; Ru 2.14 -1.24 0.84; Al 2.12 -1.23 -1.77; Al 0.00 2.45 -1.77; Al -2.12 -1.23 -1.77; Al 0.00 -2.44 1.91; Al 2.11 1.22 1.91; Al -2.11 1.22 1.91; Al 0.00 0.00 3.91; Ru 2.11 -1.22 3.17; Ru -2.11 -1.22 3.17; Ru 0.00 2.44 3.17; Al 2.12 1.22 -3.43; Al 0.00 -2.45 -3.43; Al -2.12 1.22 -3.43; Al 2.11 3.65 -0.01; Al -4.22 0.00 -0.01; Ru 0.00 2.42 -4.28; Ru 2.10 -1.21 -4.28; Ru -2.10 -1.21 -4.28; Ru -4.22 -2.44 -0.72; Ru 4.22 0.00 -2.56; Ru -2.11 -3.65 -2.56; Ru 4.22 2.43 0.81; Ru 0.00 -2.44 4.57; Ru 2.11 1.22 4.57; Ru -2.11 1.22 4.57; Al 4.22 2.44 -1.82; Al 0.00 0.00 -5.22; Al -4.22 -2.43 1.96; Al 2.11 -3.65 3.93; Al -2.11 -3.65 3.93; Al -4.22 0.00 3.93; Ru 4.22 2.44 3.15; Al -4.22 -2.44 -3.43; Al 2.11 -1.22 5.74; Al -2.11 -1.22 5.74; Al 0.00 2.44 5.74; Ru 0.00 0.00 6.45; Ru 4.22 2.43 -4.31; Ru 2.11 1.22 -6.05; Ru -2.11 1.22 -6.05; Ru 0.00 -2.44 -6.05; Al -2.11 3.65 -5.18; Al -4.22 -0.01 -5.18; Al -2.11 -3.65 -5.18; Ru -4.22 -2.43 4.59; Al 0.00 2.43 -6.78; Al 2.11 -1.22 -6.78; Al -2.11 -1.22 -6.78; Al -6.33 -3.65 -0.01; Al 4.22 2.44 5.73; Ru 2.11 -3.65 6.46; Ru 4.22 0.00 6.46; Ru -2.11 -3.65 6.46; Al 0.00 -2.43 7.33; Al 2.11 1.22 7.33; Al -2.11 1.22 7.33; Ru -6.33 -3.65 -2.56; Ru -4.22 -2.44 -6.04; Ru 0.00 0.00 -7.92; Al 4.22 2.43 -6.79; Ru 2.11 -1.22 8.21; Ru 0.00 2.44 8.21; Ru -2.11 -1.22 8.21; Al -4.22 -2.43 7.33; Al 2.11 1.22 -8.57; Al -2.11 1.22 -8.57; Al 0.00 -2.44 -8.57; Ru 2.11 3.65 -7.92; Ru -2.11 3.65 -7.92; Ru -4.22 0.00 -7.92; Al 0.00 0.00 9.08; Ru 4.22 2.44 8.21; Ru 0.00 2.43 -9.37; Ru 2.11 -1.22 -9.37; Ru -2.11 -1.22 -9.37; Al -4.22 -2.44 -8.57; Al 4.22 0.00 9.09; Al 2.11 3.65 9.09; Ru 2.11 1.22 9.95; Ru -2.11 1.22 9.95; Ru 0.00 -2.44 9.95; Al 0.00 0.00 -10.53; Ru 4.22 2.43 -9.37; Al 0.00 2.43 10.69; Al 2.11 -1.22 10.69; Al -2.11 -1.22 10.69; Ru -4.22 -2.44 9.95; Al 2.11 3.65 -10.53; Al 4.22 0.00 -10.53; Al -2.11 3.65 -10.53; Al 6.33 3.65 9.09; Al 4.22 2.43 10.69; Ru 0.00 0.00 11.83; Ru 0.00 2.43 -11.69; Ru 2.11 -1.22 -11.69; Ru -2.11 -1.22 -11.69; Ru 2.11 3.65 11.83; Ru 4.22 0.00 11.83; Ru 4.22 2.43 -11.69; Al 2.11 1.22 12.48; Al -2.11 1.22 12.48; Al 0.00 -2.44 12.48; Al -4.22 -2.44 12.48; Ru 6.33 3.65 11.83"}, "run_times": ["relaxations with the learned potential PET-MAD, which propose the guest's sites, 3 runs (112 to 128 atoms): 41 to 98 s each on 16 vCPUs (AMD EPYC).", "r²SCAN relaxation, 11 runs (112 to 128 atoms): 88 to 1,179 s each on 8 vCPUs (AMD EPYC, AMD EPYC 9755).", "r²SCAN single point, with a search for lower electronic states, in the DFT code, 3 runs (112 to 128 atoms): 162 to 2,277 s each on 16 vCPUs (AMD EPYC, Intel Xeon).", "r²SCAN single point, with a search for lower electronic states, in the DFT code (128 atoms): 42 s on one H100.", "PBEsol stresses of the perfect crystal, for its lattice, in the DFT code (2 atoms): 5 s on 16 vCPUs (AMD EPYC).", "PBEsol single point, with a search for lower electronic states, in the DFT code (128 atoms): 20 s on one H100.", "PBEsol single point, with a search for lower electronic states, in the DFT code, 2 runs (112 to 128 atoms): 17 to 33 s each on one H200.", "RPBE stresses of the perfect crystal, for its lattice, in the DFT code (2 atoms): 5 s on 16 vCPUs (AMD EPYC).", "RPBE single point, with a search for lower electronic states, in the DFT code, 2 runs (112 to 128 atoms): 25 to 56 s each on one H200.", "RPBE single point, with a search for lower electronic states, in the DFT code (128 atoms): 21 s on one H100.", "r²SCAN single point, with a search for lower electronic states, in the DFT code, 3 runs (112 atoms): 793 to 1,129 s each on 8 vCPUs (AMD EPYC, Intel Xeon).", "PBEsol single point, with a search for lower electronic states, in the DFT code, 2 runs (112 atoms): 312 to 453 s each on 8 vCPUs (AMD EPYC, Intel Xeon).", "RPBE single point, with a search for lower electronic states, in the DFT code, 2 runs (112 atoms): 305 to 357 s each on 8 vCPUs (AMD EPYC, Intel Xeon).", "r²SCAN single point, with a search for lower electronic states, in the DFT code (112 atoms): 79 s on one H200.", "PBEsol single point, with a search for lower electronic states, in the DFT code, 2 runs (112 atoms): 816 to 953 s each on 16 vCPUs (AMD EPYC).", "RPBE single point, with a search for lower electronic states, in the DFT code, 2 runs (112 atoms): 502 to 1,171 s each on 16 vCPUs (AMD EPYC, Intel Xeon)."]}